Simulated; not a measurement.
{"formula": "SrTiGeO5", "space_group": "P2_1/c", "property": "infrared spectrum", "method": {"name": "r²SCAN, from the harmonic vibrations at Γ and the Born charges", "program": "dft", "known_error": "In our tests of r²SCAN on 200 measured infrared and Raman lines of 41 crystals, half of the frequencies were within 1.6% and nine in ten within 7%, soft ones worst, but no intensity was compared with a measurement."}, "notes": ["By symmetry, the optical modes are 24Ag + 24Bg, seen in Raman spectra alone; and 23Au + 22Bu, seen in infrared spectra alone.", "Only a few kinds of bond are examined in naming a mode's motion, so it may also stretch others.", "The lines are at their harmonic, transverse frequencies. Stability away from Γ wasn't calculated. Intensities are areas, averaged over directions and for a mole of the formula as it's written. A relative one has the largest as 100, and is null where symmetry forbids the line. Brackets give the direction of the field that is absorbed. Only the main shares of the kinetic energy are given.", "The remaining notes are on the crystal's structure and ground state.", "In a wide-gap oxide of Ti, V, Nb, Ta, Mo or W, the gap in r²SCAN is typically 0 to 15% below the measured edge of absorption, by our tests."], "caution": "Some of these results are doubtful; see the notes after them.", "structure": {"cell": {"a": 6.801, "b": 9.08, "c": 7.228, "beta": 113.48}, "sites": [["Sr", "4e", 0.2529, 0.0792, 0.2453], ["Ti", "4e", 0.2491, 0.7476, 0.988], ["Ge", "4e", 0.2489, 0.0635, 0.7482], ["O", "4e", 0.0546, 0.1842, 0.5843], ["O", "4e", 0.1499, 0.5457, 0.393], ["O", "4e", 0.2516, 0.6911, 0.7504], ["O", "4e", 0.3461, 0.5439, 0.1008], ["O", "4e", 0.4438, 0.1819, 0.9162]], "relaxed_in": "r²SCAN", "starting_structure": "a calculated one from the Materials Project"}, "values": {"infrared_active_lines": 45, "strongest_line_cm-1": 266, "its_intensity_km_per_mol": 1108, "total_intensity_km_per_mol": 10313, "highest_polar_longitudinal_frequency_cm-1": 873, "lines": [{"frequency_cm-1": 52, "symmetry": "Ag", "relative_intensity": null, "raman_active": true, "kinetic_energy": "Sr 72%, O 15%"}, {"frequency_cm-1": 66, "symmetry": "Au (∥ b)", "relative_intensity": 0, "raman_active": false, "kinetic_energy": "Sr 84%"}, {"frequency_cm-1": 69, "symmetry": "Bg", "relative_intensity": null, "raman_active": true, "kinetic_energy": "Sr 85%"}, {"frequency_cm-1": 90, "symmetry": "Bu (⊥ b)", "relative_intensity": 9, "raman_active": false, "kinetic_energy": "Sr 61%, O 21%"}, {"frequency_cm-1": 93, "symmetry": "Ag", "relative_intensity": null, "raman_active": true, "kinetic_energy": "Sr 47%, Ti 28%, O 19%"}, {"frequency_cm-1": 106, "symmetry": "Bg", "relative_intensity": null, "raman_active": true, "kinetic_energy": "O 60%, Ge 35%"}, {"frequency_cm-1": 119, "symmetry": "Bg", "relative_intensity": null, "raman_active": true, "kinetic_energy": "Sr 67%, O 15%"}, {"frequency_cm-1": 126, "symmetry": "Ag", "relative_intensity": null, "raman_active": true, "kinetic_energy": "Sr 32%, O 28%, Ti 21%"}, {"frequency_cm-1": 128, "symmetry": "Au (∥ b)", "relative_intensity": 0, "raman_active": false, "kinetic_energy": "Sr 60%, Ge 21%, O 19%"}, {"frequency_cm-1": 136, "symmetry": "Ag", "relative_intensity": null, "raman_active": true, "kinetic_energy": "O 39%, Sr 29%, Ti 20%"}, {"frequency_cm-1": 143, "symmetry": "Ag", "relative_intensity": null, "raman_active": true, "kinetic_energy": "Ti 39%, Ge 29%, O 28%"}, {"frequency_cm-1": 145, "symmetry": "Au (∥ b)", "relative_intensity": 0, "raman_active": false, "kinetic_energy": "O 45%, Ge 28%, Sr 25%"}, {"frequency_cm-1": 145, "symmetry": "Ag", "relative_intensity": null, "raman_active": true, "kinetic_energy": "Ge 39%, Sr 26%, O 19%"}, {"frequency_cm-1": 147, "symmetry": "Bu (⊥ b)", "relative_intensity": 29, "raman_active": false, "kinetic_energy": "Sr 44%, Ti 36%"}, {"frequency_cm-1": 159, "symmetry": "Bg", "relative_intensity": null, "raman_active": true, "kinetic_energy": "Sr 72%, Ge 16%"}, {"frequency_cm-1": 161, "symmetry": "Au (∥ b)", "relative_intensity": 2, "raman_active": false, "kinetic_energy": "Ti 36%, Sr 31%, Ge 18%"}, {"frequency_cm-1": 162, "symmetry": "Bu (⊥ b)", "relative_intensity": 4, "raman_active": false, "kinetic_energy": "Sr 64%, Ge 20%"}, {"frequency_cm-1": 179, "symmetry": "Bu (⊥ b)", "relative_intensity": 30, "raman_active": false, "kinetic_energy": "Ti 39%, Sr 27%, Ge 18%"}, {"frequency_cm-1": 181, "symmetry": "Bg", "relative_intensity": null, "raman_active": true, "kinetic_energy": "Ge 43%, Ti 38%"}, {"frequency_cm-1": 189, "symmetry": "Bu (⊥ b)", "relative_intensity": 63, "raman_active": false, "kinetic_energy": "O 55%, Ti 28%, Ge 16%"}, {"frequency_cm-1": 193, "symmetry": "Ag", "relative_intensity": null, "raman_active": true, "kinetic_energy": "Ge 37%, O 33%, Ti 26%"}, {"frequency_cm-1": 200, "symmetry": "Au (∥ b)", "relative_intensity": 0, "raman_active": false, "kinetic_energy": "O 43%, Ge 37%, Sr 19%"}, {"frequency_cm-1": 211, "symmetry": "Au (∥ b)", "relative_intensity": 1, "raman_active": false, "kinetic_energy": "O 56%, Sr 20%, Ge 17%"}, {"frequency_cm-1": 212, "symmetry": "Bg", "relative_intensity": null, "raman_active": true, "kinetic_energy": "O 52%, Ge 25%, Sr 23%"}, {"frequency_cm-1": 213, "symmetry": "Ag", "relative_intensity": null, "raman_active": true, "kinetic_energy": "Sr 34%, Ge 33%, O 28%"}, {"frequency_cm-1": 227, "symmetry": "Ag", "relative_intensity": null, "raman_active": true, "kinetic_energy": "O 53%, Sr 22%, Ti 18%"}, {"frequency_cm-1": 227, "symmetry": "Bu (⊥ b)", "relative_intensity": 21, "raman_active": false, "kinetic_energy": "O 70%"}, {"frequency_cm-1": 229, "symmetry": "Bu (⊥ b)", "relative_intensity": 1, "raman_active": false, "kinetic_energy": "Ge 44%, O 38%, Sr 18%"}, {"frequency_cm-1": 237, "symmetry": "Bg", "relative_intensity": null, "raman_active": true, "kinetic_energy": "Ti 43%, O 38%"}, {"frequency_cm-1": 241, "symmetry": "Bg", "relative_intensity": null, "raman_active": true, "kinetic_energy": "O 52%, Ge 36%"}, {"frequency_cm-1": 244, "symmetry": "Au (∥ b)", "relative_intensity": 11, "raman_active": false, "kinetic_energy": "O 66%, Ge 19%"}, {"frequency_cm-1": 246, "symmetry": "Bg", "relative_intensity": null, "raman_active": true, "kinetic_energy": "O 79%, Ti 17%"}, {"frequency_cm-1": 248, "symmetry": "Ag", "relative_intensity": null, "raman_active": true, "kinetic_energy": "O 52%, Ti 28%"}, {"frequency_cm-1": 258, "symmetry": "Au (∥ b)", "relative_intensity": 61, "raman_active": false, "kinetic_energy": "O 63%, Ti 22%"}, {"frequency_cm-1": 262, "symmetry": "Ag", "relative_intensity": null, "raman_active": true, "kinetic_energy": "O 89%"}, {"frequency_cm-1": 266, "symmetry": "Bu (⊥ b)", "relative_intensity": 100, "raman_active": false, "kinetic_energy": "O 59%, Ti 36%", "motion": "stretches Ti–O"}, {"frequency_cm-1": 273, "symmetry": "Bg", "relative_intensity": null, "raman_active": true, "kinetic_energy": "O 45%, Ti 37%, Sr 18%"}, {"frequency_cm-1": 277, "symmetry": "Bu (⊥ b)", "relative_intensity": 54, "raman_active": false, "kinetic_energy": "O 57%, Ti 33%"}, {"frequency_cm-1": 285, "symmetry": "Bg", "relative_intensity": null, "raman_active": true, "kinetic_energy": "O 73%, Ge 25%"}, {"frequency_cm-1": 285, "symmetry": "Bu (⊥ b)", "relative_intensity": 9, "raman_active": false, "kinetic_energy": "O 81%"}, {"frequency_cm-1": 290, "symmetry": "Au (∥ b)", "relative_intensity": 0, "raman_active": false, "kinetic_energy": "O 81%"}, {"frequency_cm-1": 291, "symmetry": "Ag", "relative_intensity": null, "raman_active": true, "kinetic_energy": "O 83%"}, {"frequency_cm-1": 296, "symmetry": "Au (∥ b)", "relative_intensity": 2, "raman_active": false, "kinetic_energy": "O 66%, Ti 22%"}, {"frequency_cm-1": 304, "symmetry": "Ag", "relative_intensity": null, "raman_active": true, "kinetic_energy": "O 48%, Ti 39%"}, {"frequency_cm-1": 312, "symmetry": "Bu (⊥ b)", "relative_intensity": 1, "raman_active": false, "kinetic_energy": "O 96%"}, {"frequency_cm-1": 321, "symmetry": "Bu (⊥ b)", "relative_intensity": 3, "raman_active": false, "kinetic_energy": "O 70%, Ti 22%"}, {"frequency_cm-1": 325, "symmetry": "Au (∥ b)", "relative_intensity": 52, "raman_active": false, "kinetic_energy": "Ti 65%, O 31%"}, {"frequency_cm-1": 325, "symmetry": "Bg", "relative_intensity": null, "raman_active": true, "kinetic_energy": "O 92%"}, {"frequency_cm-1": 342, "symmetry": "Ag", "relative_intensity": null, "raman_active": true, "kinetic_energy": "O 97%"}, {"frequency_cm-1": 344, "symmetry": "Au (∥ b)", "relative_intensity": 0, "raman_active": false, "kinetic_energy": "O 92%"}, {"frequency_cm-1": 350, "symmetry": "Bg", "relative_intensity": null, "raman_active": true, "kinetic_energy": "O 92%"}, {"frequency_cm-1": 356, "symmetry": "Bg", "relative_intensity": null, "raman_active": true, "kinetic_energy": "O 64%, Ti 30%"}, {"frequency_cm-1": 357, "symmetry": "Bu (⊥ b)", "relative_intensity": 46, "raman_active": false, "kinetic_energy": "O 68%, Ge 20%"}, {"frequency_cm-1": 374, "symmetry": "Bu (⊥ b)", "relative_intensity": 16, "raman_active": false, "kinetic_energy": "O 84%"}, {"frequency_cm-1": 381, "symmetry": "Ag", "relative_intensity": null, "raman_active": true, "kinetic_energy": "O 89%"}, {"frequency_cm-1": 385, "symmetry": "Au (∥ b)", "relative_intensity": 21, "raman_active": false, "kinetic_energy": "O 74%, Ti 24%"}, {"frequency_cm-1": 388, "symmetry": "Au (∥ b)", "relative_intensity": 0, "raman_active": false, "kinetic_energy": "O 87%"}, {"frequency_cm-1": 407, "symmetry": "Au (∥ b)", "relative_intensity": 0, "raman_active": false, "kinetic_energy": "O 69%, Ge 17%"}, {"frequency_cm-1": 415, "symmetry": "Ag", "relative_intensity": null, "raman_active": true, "kinetic_energy": "O 96%"}, {"frequency_cm-1": 416, "symmetry": "Bg", "relative_intensity": null, "raman_active": true, "kinetic_energy": "O 89%", "motion": "stretches Ti–O"}, {"frequency_cm-1": 431, "symmetry": "Bu (⊥ b)", "relative_intensity": 50, "raman_active": false, "kinetic_energy": "O 68%, Ge 18%", "motion": "stretches Ti–O"}, {"frequency_cm-1": 432, "symmetry": "Au (∥ b)", "relative_intensity": 1, "raman_active": false, "kinetic_energy": "O 84%"}, {"frequency_cm-1": 433, "symmetry": "Ag", "relative_intensity": null, "raman_active": true, "kinetic_energy": "O 60%, Ti 20%, Ge 19%"}, {"frequency_cm-1": 434, "symmetry": "Bg", "relative_intensity": null, "raman_active": true, "kinetic_energy": "O 83%"}, {"frequency_cm-1": 439, "symmetry": "Au (∥ b)", "relative_intensity": 4, "raman_active": false, "kinetic_energy": "O 87%"}, {"frequency_cm-1": 445, "symmetry": "Ag", "relative_intensity": null, "raman_active": true, "kinetic_energy": "O 92%", "motion": "stretches Ti–O"}, {"frequency_cm-1": 446, "symmetry": "Bg", "relative_intensity": null, "raman_active": true, "kinetic_energy": "O 72%, Ti 19%"}, {"frequency_cm-1": 468, "symmetry": "Bu (⊥ b)", "relative_intensity": 27, "raman_active": false, "kinetic_energy": "O 98%"}, {"frequency_cm-1": 468, "symmetry": "Bg", "relative_intensity": null, "raman_active": true, "kinetic_energy": "O 73%, Ti 20%"}, {"frequency_cm-1": 471, "symmetry": "Bu (⊥ b)", "relative_intensity": 18, "raman_active": false, "kinetic_energy": "O 92%"}, {"frequency_cm-1": 475, "symmetry": "Ag", "relative_intensity": null, "raman_active": true, "kinetic_energy": "O 85%"}, {"frequency_cm-1": 512, "symmetry": "Ag", "relative_intensity": null, "raman_active": true, "kinetic_energy": "O 93%", "motion": "stretches Ti–O"}, {"frequency_cm-1": 515, "symmetry": "Bu (⊥ b)", "relative_intensity": 84, "raman_active": false, "kinetic_energy": "O 98%", "motion": "stretches Ti–O"}, {"frequency_cm-1": 524, "symmetry": "Au (∥ b)", "relative_intensity": 10, "raman_active": false, "kinetic_energy": "Ti 52%, O 46%", "motion": "stretches Ti–O"}, {"frequency_cm-1": 539, "symmetry": "Bg", "relative_intensity": null, "raman_active": true, "kinetic_energy": "O 53%, Ti 44%", "motion": "stretches Ti–O"}, {"frequency_cm-1": 664, "symmetry": "Bu (⊥ b)", "relative_intensity": 83, "raman_active": false, "kinetic_energy": "O 84%, Ge 16%", "motion": "stretches Ge–O"}, {"frequency_cm-1": 681, "symmetry": "Ag", "relative_intensity": null, "raman_active": true, "kinetic_energy": "O 83%, Ge 16%", "motion": "stretches Ge–O"}, {"frequency_cm-1": 684, "symmetry": "Au (∥ b)", "relative_intensity": 67, "raman_active": false, "kinetic_energy": "O 83%", "motion": "stretches Ge–O"}, {"frequency_cm-1": 688, "symmetry": "Bg", "relative_intensity": null, "raman_active": true, "kinetic_energy": "O 84%", "motion": "stretches Ge–O"}, {"frequency_cm-1": 695, "symmetry": "Au (∥ b)", "relative_intensity": 11, "raman_active": false, "kinetic_energy": "O 81%", "motion": "stretches Ge–O and Ti–O"}, {"frequency_cm-1": 702, "symmetry": "Bg", "relative_intensity": null, "raman_active": true, "kinetic_energy": "O 83%", "motion": "stretches Ge–O"}, {"frequency_cm-1": 712, "symmetry": "Au (∥ b)", "relative_intensity": 2, "raman_active": false, "kinetic_energy": "O 85%", "motion": "stretches Ge–O"}, {"frequency_cm-1": 713, "symmetry": "Ag", "relative_intensity": null, "raman_active": true, "kinetic_energy": "O 85%", "motion": "stretches Ge–O"}, {"frequency_cm-1": 718, "symmetry": "Ag", "relative_intensity": null, "raman_active": true, "kinetic_energy": "O 85%", "motion": "stretches Ge–O"}, {"frequency_cm-1": 720, "symmetry": "Bu (⊥ b)", "relative_intensity": 33, "raman_active": false, "kinetic_energy": "O 86%", "motion": "stretches Ge–O"}, {"frequency_cm-1": 733, "symmetry": "Bg", "relative_intensity": null, "raman_active": true, "kinetic_energy": "O 81%", "motion": "stretches Ge–O"}, {"frequency_cm-1": 787, "symmetry": "Bu (⊥ b)", "relative_intensity": 0, "raman_active": false, "kinetic_energy": "O 99%", "motion": "stretches Ge–O"}, {"frequency_cm-1": 792, "symmetry": "Au (∥ b)", "relative_intensity": 0, "raman_active": false, "kinetic_energy": "O 98%", "motion": "stretches Ge–O and Ti–O"}, {"frequency_cm-1": 798, "symmetry": "Bg", "relative_intensity": null, "raman_active": true, "kinetic_energy": "O 95%", "motion": "stretches Ge–O and Ti–O"}, {"frequency_cm-1": 814, "symmetry": "Ag", "relative_intensity": null, "raman_active": true, "kinetic_energy": "O 100%", "motion": "stretches Ge–O and Ti–O"}, {"frequency_cm-1": 827, "symmetry": "Bu (⊥ b)", "relative_intensity": 0, "raman_active": false, "kinetic_energy": "O 87%", "motion": "stretches Ge–O"}, {"frequency_cm-1": 871, "symmetry": "Au (∥ b)", "relative_intensity": 0, "raman_active": false, "kinetic_energy": "O 93%", "motion": "stretches Ti–O"}, {"frequency_cm-1": 880, "symmetry": "Bg", "relative_intensity": null, "raman_active": true, "kinetic_energy": "O 92%", "motion": "stretches Ti–O"}]}, "ground_state": {"method": "r²SCAN", "program": "dft", "energy_above_hull_meV_per_atom": 0, "magnetic_order": "none"}, "notes_on_the_results": {"notes": ["The second strongest line, at 515 cm⁻¹, is 84% as strong as the strongest, so a small error could make them change places.", "The Born charges, as means over directions and each element's atoms, are 2.51 for Sr, 6.05 for Ti, 3.67 for Ge and −2.45 for O. A line's dipole needn't follow from the mean Born charges, since their principal values run from 4.57 to 7.86 for Ti and from −6.25 to −1.16 for O."]}, "run_times": {"this_property": ["r²SCAN DFPT Γ-point phonons, permittivity and Born charges with their ground state (32 atoms, 24 k-points, further k-points of its own for the field's response): 2.0 min on 16 vCPUs (AMD EPYC)."]}}